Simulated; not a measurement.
{"property": "segregation of a dopant, solute or vacancy to a planar fault", "host": "Rh", "host_structure": "fcc", "fault": "coherent twin boundary on (1 1 1)", "guest": "Cd on a site of Rh", "series": ["Guests on sites of Rh at the coherent twin boundary on (1 1 1) in fcc Rh"], "definition": "A segregation energy is that of the cell with the guest at a site, less that with it at the reference, 8.8 Å from the fault's middle. A negative one means that the fault binds the guest.", "method": "r²SCAN, with plane waves and PAW, in a fixed periodic cell of 192 sites, in which the faults lie 18 Å apart and the guest 9.3 Å from its images. The learned potential PET-MAD, which knows no charge, relaxed 15 starts, with the guest or its neighbours pushed off each site. r²SCAN relaxed every atom, from each ideal site, keeping each start's symmetry. The plane waves faded out smoothly about a cutoff of 450 eV, with Gaussian smearing of 0.2 eV, and energies are taken to zero width. It was relaxed on 4×4×1 k-points, and its energy is on 7×7×2. The DFT code's search for lower electronic states ran on each final structure, on the coarser mesh, and included magnetic ones. PBEsol and RPBE repeated the main sites as single points on r²SCAN's structures, at 360 and 360 eV. The structures were scaled by 0.995 for PBEsol and 1.014 for RPBE, which brings the pure host to that functional's own volume. There is no spin–orbit coupling, and no vibration or temperature. Neighbours are listed out to 3.28 Å, or to 1.22 times the nearest one's distance if that is more.", "known_errors": "No segregation energy has been checked directly. The changes that they imply in an intrinsic fault's energy missed their check against four measured alloys of Cu and Ag, with 5 to 10% of solute: all fell, as measured, but the median error was 75% (8 mJ/m²), and the three of Cu fell too far. Wider or longer cells, or denser k-meshes, moved the energies of ten substitutional solutes in nonmagnetic elemental metals by 0.005 eV (5%) on average, and at most by 0.02. Larger cells weren't tried in compounds. A search with three times the starts and no symmetry changed one of 13 cases drawn at random, none of them an interstitial, by over 0.01 eV. That was Ni in TiN, by 0.06, which can leave its site in several directions. A metal's expansion is an estimate, corrected by the finer mesh's stress and a guessed stiffness, and can differ by 0.05 Å from its relaxed structure's.", "segregation_energy_on_the_site_nearest_the_fault's_middle_eV": {"r2SCAN": -0.07, "PBEsol": -0.071, "RPBE": -0.063}, "agreement": "The methods agree on the sign. They span 0.008, or 12% of their mean size.", "sites": [{"height_ang": 0.0, "segregation_energy_eV": {"r2SCAN": -0.07, "PBEsol": -0.071, "RPBE": -0.063}, "r2SCAN": {"without_the_guest": {"stacking": "hexagonal", "neighbours_ang": "6 Rh at 2.688, 6 Rh at 2.693", "bader_charge_e": -0.01}, "neighbours_ang": "6 Rh at 2.734, 6 Rh at 2.744", "move_off_the_site_ang": 0.0, "bader_charge_e": 0.45, "segregation_on_the_coarser_mesh_eV": -0.07}}, {"height_ang": -2.2, "segregation_energy_eV": {"r2SCAN": -0.045, "PBEsol": -0.032, "RPBE": -0.032}, "r2SCAN": {"without_the_guest": {"stacking": "cubic", "neighbours_ang": "3 Rh at 2.682, 6 Rh at 2.688, 3 Rh at 2.693", "bader_charge_e": 0.01}, "neighbours_ang": "6 Rh at 2.729, 6 Rh at 2.745", "move_off_the_site_ang": 0.0, "bader_charge_e": 0.47, "segregation_on_the_coarser_mesh_eV": -0.057}}, {"height_ang": -4.39, "segregation_energy_eV": {"r2SCAN": 0.04}, "r2SCAN": {"without_the_guest": {"stacking": "cubic", "neighbours_ang": "3 Rh at 2.682, 9 Rh at 2.688", "bader_charge_e": 0.0}, "neighbours_ang": "6 Rh at 2.730, 6 Rh at 2.743", "move_off_the_site_ang": 0.01, "bader_charge_e": 0.46, "segregation_on_the_coarser_mesh_eV": 0.036}}, {"height_ang": -6.58, "segregation_energy_eV": {"r2SCAN": 0.005}, "r2SCAN": {"without_the_guest": {"stacking": "cubic", "neighbours_ang": "12 Rh at 2.688", "bader_charge_e": 0.0}, "neighbours_ang": "6 Rh at 2.731, 6 Rh at 2.746", "move_off_the_site_ang": 0.0, "bader_charge_e": 0.46, "segregation_on_the_coarser_mesh_eV": -0.001}}, {"height_ang": -8.78, "role": "the reference", "stands_at_eV": 0.0, "r2SCAN": {"without_the_guest": {"stacking": "cubic", "neighbours_ang": "12 Rh at 2.688", "bader_charge_e": 0.0}, "neighbours_ang": "6 Rh at 2.731, 6 Rh at 2.746", "move_off_the_site_ang": 0.0, "bader_charge_e": 0.46}}], "change_in_the_fault's_energy_for_each_percent_of_those_sites_mJ_per_m2": {"about": "It's an estimate for dilute guests spread at random, with no segregation. One part sums the energies on the 5 atomic planes of Rh nearest the fault, and is uncertain by about 0.6, from the reference alone. The other is from the fault's own stress, as each per cent changes the lattice by +0.115%, taken as alike along all axes.", "r2SCAN": -2.9, "its_parts": {"from_the_sites": -2.1, "from_the_lattice": -0.8}}, "relaxation_volume_at_the_reference_from_the_cell's_pressure_r2SCAN_ang3": 4.8, "clean_fault_r2SCAN": {"energy_mJ_per_m2": 118, "expansion_along_the_normal_ang": 0.0, "volume_for_each_site_ang3": 13.73}, "perfect_crystal_r2SCAN": {"space_group": "Fm-3m (225)", "unstrained_cell_to_which_the_indices_refer": {"a_ang": 3.801, "b_ang": 3.801, "c_ang": 3.801, "alpha": 90.0, "beta": 90.0, "gamma": 90.0}, "bulk_modulus_at_fixed_shape_and_sites_GPa": 281}, "structures_r2SCAN": {"about": "The atoms are those nearest the guest, in Å from it, with z along the fault's normal.", "cell_ang": [[8.063, -4.655, 0.0], [0.0, 9.311, 0.0], [0.0, 0.0, 35.118]], "at_a_height_of_0.0_ang": ["Cd 0.000 0.000 0.000", "Rh 1.363 2.370 0.000", "Rh 2.734 -0.004 0.000", "Rh -1.370 -2.365 0.000", "Rh 1.370 -2.365 0.000", "Rh -2.734 -0.004 0.000", "Rh -1.363 2.370 0.000", "Rh -1.368 0.790 -2.244", "Rh -1.368 0.790 2.244", "Rh 0.000 -1.580 -2.244", "Rh 0.000 -1.580 2.244", "Rh 1.368 0.790 -2.244", "Rh 1.368 0.790 2.244", "Rh -2.679 -1.547 -2.202", "Rh -2.679 -1.547 2.202", "Rh 2.679 -1.547 -2.202", "Rh 2.679 -1.547 2.202", "Rh 0.000 3.094 -2.202", "Rh 0.000 3.094 2.202", "Rh 4.030 2.327 0.000", "Rh 0.000 -4.654 0.000", "Rh -4.030 2.327 0.000", "Rh -2.691 3.104 -2.210", "Rh -2.691 3.104 2.210", "Rh 1.343 -3.883 -2.210", "Rh 1.343 -3.883 2.210", "Rh -1.345 -0.776 -4.400", "Rh -1.345 -0.776 4.400", "Rh 0.000 1.553 -4.400", "Rh 0.000 1.553 4.400"], "at_the_reference": ["Cd 0.000 0.000 0.000", "Rh 1.365 2.365 0.000", "Rh 2.731 0.000 0.000", "Rh -1.365 -2.365 0.000", "Rh 1.365 -2.365 0.000", "Rh -2.731 0.000 0.000", "Rh -1.365 2.365 0.000", "Rh 1.369 0.790 -2.245", "Rh -1.369 -0.790 2.245", "Rh 1.369 -0.790 2.245", "Rh 0.000 -1.581 -2.245", "Rh 0.000 1.581 2.245", "Rh -1.369 0.790 -2.245", "Rh 2.678 1.546 2.194", "Rh -2.678 -1.546 -2.194", "Rh 0.000 -3.093 2.194", "Rh 2.678 -1.546 -2.194", "Rh -2.678 1.546 2.194", "Rh 0.000 3.093 -2.194", "Rh 4.032 2.328 0.000", "Rh 0.000 4.655 0.000", "Rh 4.032 -2.328 0.000", "Rh 2.693 -3.105 2.203", "Rh 1.342 -3.885 -2.203", "Rh -1.342 3.885 2.203", "Rh -2.693 3.105 -2.203", "Rh 1.345 0.776 4.406", "Rh -1.345 -0.776 -4.406", "Rh 0.000 -1.553 4.406", "Rh 1.345 -0.776 -4.406"]}, "run_times": ["r²SCAN relaxation of the perfect crystal, in the DFT code (1 atoms): 13 s on 8 vCPUs (AMD EPYC).", "r²SCAN relaxation of a fault, with single points of it and of the perfect crystal, in the DFT code (16 atoms): 461 s on 16 vCPUs (AMD EPYC).", "a search of a guest's sites and forms on the learned potential PET-MAD (192 atoms): 56 s on 16 vCPUs (AMD EPYC).", "r²SCAN runs of the wide cell without a guest, in the DFT code, 2 runs (192 atoms): 308 to 958 s each on 16 vCPUs (AMD EPYC, Intel Xeon).", "r²SCAN relaxation and single point of a guest at one site, in the DFT code, 5 runs (192 atoms): 1,391 to 3,882 s each on 32 vCPUs (AMD EPYC, AMD EPYC 9755, Intel Xeon).", "PBEsol search for the perfect crystal's volume, in the DFT code (1 atoms): 7 s on 8 vCPUs (AMD EPYC).", "PBEsol single points on r²SCAN's structures, in the DFT code, 3 runs (192 atoms): 837 to 2,705 s each on 16 vCPUs (AMD EPYC, Intel Xeon).", "RPBE search for the perfect crystal's volume, in the DFT code (1 atoms): 8 s on 8 vCPUs (AMD EPYC).", "RPBE single points on r²SCAN's structures, in the DFT code, 3 runs (192 atoms): 766 to 3,113 s each on 16 vCPUs (AMD EPYC, Intel Xeon)."]}